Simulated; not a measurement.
{"formula": "K2GaI3", "space_group": "Immm", "property": "orbital make-up of the electronic states", "method": {"name": "r²SCAN+rVV10, with Löwdin's projections of the states", "program": "our DFT code", "known_error": "In our tests on 61 crystals, our DFT code and VASP agreed within 0.05 eV on a centre and 1 point on a share nine times in ten, but another choice of orbitals often changes a share by 10 to 60% of itself, and typically moves a centre by 0.1 eV, or by 0.3 for an early metal's d and 0.7 for a metal's p."}, "notes": ["Our DFT code projects the states on free atoms' orbitals, made orthogonal by Löwdin's method, and our own script averages over energy, so counts and shares are approximate.", "A shell's centre is the mean energy of the middle 80% of its filled states, over all its element's atoms, and its marks are the means around their 10% and 90% points. Its count includes its share of the bonds, so a formally empty shell has one too.", "Energies are from the valence-band top, and states are counted down to −17 eV. A shell may have gaps between its marks, so its centre is a mean and needn't be a level. Weight in a distant band can pull a mark far out, and the centre too.", "The shares of the highest filled and the lowest empty state are means over any states that are degenerate with them. Those within 0.3 eV can differ, since a flatter band nearby can outweigh that state.", "The rest of the states lies in shells that aren't named, such as most elements' outer s, or in no orbital, as between the atoms. Most metals' empty p shells aren't projected on, so their neighbours' counts and shares take in part of that weight.", "These states are calculated without spin–orbit coupling, which would split I 5p.", "The remaining notes are on the crystal's structure and ground state.", "The gap of a halide in r²SCAN+rVV10 is typically 25 to 35% too narrow, by our tests."], "values": {"filled_shells": {"K 3p": {"electrons_per_atom": 6.0, "centre_eV": -13.17, "lower_mark_eV": -13.3, "upper_mark_eV": -13.0}, "Ga 4s": {"electrons_per_atom": 2.0, "centre_eV": -3.34, "lower_mark_eV": -4.6, "upper_mark_eV": -0.2}, "Ga 4p": {"electrons_per_atom": 1.0, "centre_eV": null, "lower_mark_eV": null, "upper_mark_eV": -1.5}, "I 5p": {"electrons_per_atom": 5.5, "centre_eV": -1.59, "lower_mark_eV": -2.6, "upper_mark_eV": -0.9}}, "shares_within_0.3_eV_of_the_valence_band_top_percent": {"I 5p": 63, "Ga 4s": 33, "Ga 4p": 2, "the rest": 2}, "shares_within_0.3_eV_of_the_conduction_band_bottom_percent": {"Ga 4p": 86, "I 5p": 4, "the rest": 10}, "shares_of_the_highest_filled_state_percent": {"I 5p": 64, "Ga 4s": 34, "the rest": 2}, "shares_of_the_lowest_empty_state_percent": {"Ga 4p": 90, "the rest": 10}}, "structure": {"cell": {"a": 4.84, "b": 6.85, "c": 14.573}, "sites": [["K", "4i", 0, 0, 0.3314], ["Ga", "2a", 0, 0, 0], ["I", "2d", 0.5, 0, 0.5], ["I", "4j", 0.5, 0, 0.1572]], "relaxed_in": "r²SCAN+rVV10", "starting_structure": "a calculated one from the Alexandria database"}, "ground_state": {"method": "r²SCAN+rVV10", "program": "our DFT code", "energy_above_hull_meV_per_atom": 76, "magnetic_order": "none"}, "notes_on_the_results": {"notes": ["Part of Ga 4p lies far down, among the s bands, which pull its lower mark down to −11.7 eV, and can pull its centre too, which comes out at −3.06 eV, so neither is given as a value.", "The highest energy at which K 3p holds most of the states is −13.11 eV, and the next band begins 1.10 eV above that."]}, "run_times": {"this_property": ["Our DFT code, r²SCAN+rVV10 single point with density of states (6 atoms, 6×6×6 k-mesh, 12×12×12 k-mesh for the density of states): 37 s on 16 vCPUs (Intel Xeon)."]}}